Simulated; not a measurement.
{"formula": "InPO4·H2O", "space_group": "P-1", "property": "quasiparticle band gap", "method": {"name": "G₀W₀ from r²SCAN, without phonons or spin–orbit coupling, but for the values that name the coupling", "program": "dft", "known_error": "In our tests on 25 oxides such as SnO₂, CaO and LaAlO₃, G₀W₀ from r²SCAN missed 12 measured band gaps by 0.4 eV on average, either way, and lay 0.3 above 13 edges of absorption."}, "notes": ["For the gap with spin–orbit coupling, each band edge is moved as the coupling moves it in r²SCAN.", "Excitons absorb light below this gap: by some tens of meV in a covalent semiconductor, by up to several tenths of an eV in an oxide, and by 1 to 4 eV where molecular ions or separate groups, such as NO₂⁻ or VO₄³⁻, hold them.", "The DFT code gives the quasiparticle levels, and our own scripts extrapolate them in plane waves and k-points and interpolate them onto a denser mesh of k-points.", "Coordinates of k are in the reciprocal axes of the conventional cell."], "values": {"band_gap_eV": 6.87, "gap_type": "indirect", "valence_top_at": "zone-boundary point k = (0.5, 0, −0.5)", "conduction_bottom_at": "Γ", "least_direct_gap_eV": 7.02, "least_direct_gap_at": "Γ", "numerical_error_eV": 0.08, "quasiparticle_weight_at_valence_top": 0.8, "quasiparticle_weight_at_conduction_bottom": 0.86, "gap_between_the_same_states_in_r²SCAN_eV": 4.34, "gap_between_the_same_states_with_bare_exchange_eV": 14.4, "band_gap_with_spin_orbit_eV": 6.87, "least_direct_gap_with_spin_orbit_eV": 7.02}, "structure": {"cell": {"a": 5.453, "b": 5.531, "c": 6.563, "alpha": 97.44, "beta": 94.6, "gamma": 107.34}, "sites": [["In", "2i", 0.1404, 0.232, 0.2204], ["H", "2i", 0.4072, 0.8532, 0.2537], ["H", "2i", 0.4161, 0.8735, 0.7868], ["P", "2i", 0.2316, 0.3762, 0.7447], ["O", "2i", 0.0839, 0.271, 0.5307], ["O", "2i", 0.1392, 0.1604, 0.8816], ["O", "2i", 0.1714, 0.618, 0.8413], ["O", "2i", 0.4232, 0.0365, 0.2651], ["O", "2i", 0.4733, 0.5645, 0.2507]], "relaxed_in": "r²SCAN", "starting_structure": "a measured one from the Crystallography Open Database"}, "ground_state": {"method": "r²SCAN", "program": "dft", "energy_above_hull_meV_per_atom": 0, "band_gap_eV": 4.34, "magnetic_order": "none"}, "notes_on_the_results": {"notes": ["On 30 k-points, with the screening and the empty bands cut off at 100 eV, G₀W₀'s gap is an unconverged 6.42 eV. Extrapolating the mesh, from 18 and 30 points, changes that by −0.01 eV. Extrapolating the basis, by runs with harder PAW files and cutoffs of up to 260 eV on a coarser mesh, and by a remainder that is fitted to higher cutoffs in small cells, changes it by +0.45 eV. An edge lies between the mesh's points, where the correction is interpolated. The numerical error is about ±0.08 eV, mostly from the basis.", "Spin–orbit coupling changes r²SCAN's gap by under 0.02 eV."]}, "run_times": {"this_property": ["G₀W₀@r²SCAN quasiparticle energies with their ground state, 4 runs (18 atoms): from 11 s (4 k-points, 472 bands, 100 eV screening cutoff) to 37 s (4 k-points, 512 bands, 105 eV screening cutoff) on 4 vCPUs (Intel Xeon), summing to 1.9 min.", "G₀W₀@r²SCAN quasiparticle energies with their ground state, 2 runs (18 atoms): 16 s (30 k-points, 472 bands, 100 eV screening cutoff) and 28 s (4 k-points, 1,828 bands, 260 eV screening cutoff) on 16 vCPUs.", "r²SCAN single point with band energies (18 atoms, 60 k-points, bands at 22 k-points): 10 s on 4 vCPUs (AMD EPYC).", "r²SCAN+SOC single point with band energies (18 atoms, 60 k-points, with a search for the band edges over many further k-points): 9 s on 16 vCPUs (AMD EPYC).", "Together these used 22 vCPU-minutes."]}}